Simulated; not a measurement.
{"formula": "Cs2UI5Br", "space_group": "Cm", "property": "Bader charges", "method": {"name": "r²SCAN+U (U = 1 eV on uranium), with Bader's analysis of the density", "program": "our DFT code", "known_error": "In our tests on over 100 crystals, our DFT code's and VASP's mean charges of an element differed by 0.01 e in the median, and by about 0.3 e at most, in perchlorates, where our DFT code's match a calculation with all the electrons."}, "notes": ["A Bader charge is not an oxidation state: in a salt it's usually smaller, and in an alloy it also counts how the atoms share the space.", "Our own script averages the atoms' charges, and gives any maximum of the density on a bond between two like atoms of a non-metal or metalloid to those atoms.", "The values leave out spin–orbit coupling.", "The remaining notes are on the crystal's structure and ground state.", "The ground state's moments on uranium are the spins alone, without the orbital moments that spin–orbit coupling brings. The real moments on uranium, and their order, may be quite different, or they may vanish.", "An order of f orbitals can distort a crystal far more here than it really does.", "In our tests on UO₂, CeO₂ and CeF₃, the gap in r²SCAN+U was about 1 to 3 eV too narrow (against the measured gaps in Chen and Kaltsoyannis, J. Phys. Chem. C 126, 11426, 2022; Lukens et al., Chemical Science, 2023; and Itoh et al., Journal of Luminescence, 2009).", "With spin–orbit coupling a gap in r²SCAN+U is usually too narrow, so it needn't be nearer the real one than the gap without.", "r²SCAN+U can choose the wrong magnetic order, or give one to a crystal that really has none."], "caution": "The crystal's structure or ground state is in some doubt; see the notes after the results.", "structure": {"cell": {"a": 14.432, "b": 8.511, "c": 8.709, "beta": 126.74}, "sites": [["Cs", "2a", 0, 0, 0], ["Cs", "2a", 0.4969, 0, 0.4683], ["U", "2a", 0.2453, 0, 0.7228], ["I", "2a", 0.5033, 0, 0.0196], ["I", "4b", 0.2285, 0.2487, 0.9547], ["I", "4b", 0.2699, 0.2502, 0.5012], ["Br", "2a", 0.0089, 0, 0.4457]], "relaxed_in": "r²SCAN+U (U = 1 eV on uranium)", "starting_structure": "a calculated one from the Alexandria database"}, "values": {"mean_charges_e": {"Cs": 0.86, "U": 2.06, "I": -0.63, "Br": -0.65}, "mean_basin_volumes_Å3": {"Cs": 43.4, "U": 21.4, "I": 54.5, "Br": 44.8}}, "ground_state": {"method": "r²SCAN+U", "program": "our DFT code", "energy_above_hull_meV_per_atom": 1, "magnetic_order": "antiferromagnetic", "kind_of_order_is_decided_in_this_method": false}, "notes_on_the_results": {"notes": ["The remaining notes are on the crystal's structure and ground state.", "The crystal's relaxation began in space group I4mm with 9 atoms in the primitive cell, and didn't keep that symmetry.", "The magnetic order is undecided, since the lowest states are too close to rank with confidence. The spins lie 8.4 Å or more apart and hardly couple, so they would be paramagnetic at all but the lowest temperatures.", "The gap depends on the order: in r²SCAN+U and on the same k-points, another state, with a net moment of 2.0 μB per formula unit, has a gap that is 0.14 eV narrower."]}, "run_times": {"this_property": ["Our DFT code, r²SCAN+U single point with Bader charges (18 atoms, 54 k-points, spin-polarised): 49 s on 16 vCPUs (AMD EPYC)."]}}